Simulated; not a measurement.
{"formula": "In2Se3", "space_group": "P6_1", "property": "vacancy", "of": {"defect": "In vacancy", "charge": 0}, "method": {"name": "r²SCAN+rVV10 supercell, relaxed in a fixed cell", "program": "dft", "known_error": "In 25 pure metals the vacancy's energy was 0.3 eV from the measured one on average and up to 1.1 eV off, and five vacancies other than O's in compounds with a gap were 0.2 to 1.1 eV too low; no alloy or metallic compound was checked, and of magnetic compounds only two oxides, whose O vacancies were 0.3 and 0.9 eV too high."}, "notes": ["Only the neutral defect was calculated, though in a crystal with a gap a charged one may cost less.", "An element's sites are numbered in the order in which the structure lists them.", "The remaining notes are on the crystal's structure and ground state.", "The gap in r²SCAN+rVV10 is typically 20 to 30% too narrow, by our tests."], "structure": {"cell": {"a": 7.192, "c": 19.346}, "sites": [["In", "6a", 0.0096, 0.3109, 0], ["In", "6a", 0.0167, 0.6717, 0.1389], ["Se", "6a", 0.0305, 0.6643, 0.3514], ["Se", "6a", 0.0418, 0.6946, 0.0029], ["Se", "6a", 0.0748, 0.346, 0.1462]], "relaxed_in": "r²SCAN+rVV10", "starting_structure": "a measured one from the Crystallography Open Database"}, "values": {"formation_energy_with_its_atom_put_in_its_element_eV": null, "element_as": null, "change_of_net_moment_muB": null}, "ground_state": {"method": "r²SCAN+rVV10", "program": "dft", "energy_above_hull_meV_per_atom": 0, "magnetic_order": "none"}, "notes_on_the_results": {"notes": ["Its energy isn't settled. Of the 74 atoms over 5.0 Å away, it moves 2 by more than the 0.5 Å that is allowed. The largest such move is Se's 0.56 Å, so the supercell may be too small for it, or the crystal unstable. In a supercell of 90 atoms that repeats every 12.5 Å, the calculation gave 3.59 eV for the vacancy on In1, against fcc In (space group Fm-3m). The cell's net moment changed by 1.00 μB. A lone vacancy's energy in this crystal may be very different, so nothing here counts as a value. A learned potential (PET-OMat) gave DFT its first guess. Eight further starting structures for DFT had a new bond between two of the vacancy's anions. Those gave no clearly lower form."]}, "run_times": {"this_property": ["The learned potential PET-OMat, relaxations of a supercell with a vacancy (89 atoms, 2 defect positions): 3.3 min on 16 vCPUs (AMD EPYC).", "r²SCAN+rVV10 relaxation in a fixed cell, 47 runs (4 k-points): from 1.9 min (89 atoms, 7 steps) to 7.9 min (89 atoms, spin-polarised, 12 steps) on 16 vCPUs, summing to 2.9 h.", "r²SCAN+rVV10 single point, 52 runs (89 atoms, spin-polarised): from 73 s (4 k-points) to 6.7 min (18 k-points) on 16 vCPUs, summing to 1.9 h.", "r²SCAN+rVV10 single point (30 atoms, 12 k-points): 33 s on 4 vCPUs (AMD EPYC).", "Together these used 78 vCPU-hours.", "Its runs, timed or not, include those on the perfect crystal, but not any shared ones behind its element's energy."]}}